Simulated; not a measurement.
{"material": "amorphous In₄₄Sn₂₈Al₂₁Ga₇ oxide", "family": "amorphous oxide semiconductors", "design": {"base": "In", "second": "Al", "second_percent": 21, "third": "Ga", "third_percent": 7, "fourth": "Sn", "fourth_percent": 28}, "nominal_atomic_percent": {"Al": 7.95, "Ga": 2.65, "In": 16.67, "O": 62.12, "Sn": 10.61}, "method": "One cell of this glass, which learned potentials quenched from the melt and DFT then relaxed. One cell's values scatter about the glass's. Springs kept the hot anions from pairing. So fast a quench leaves more disorder than a real glass has, and the composition may really crystallise or unmix. VASP then calculated the cells in r²SCAN+rVV10 at one k-point, without spin. A cell counts as relaxed if no force is over 0.15 eV/Å. A learned potential proposes how the ions follow a strain or a field, and directions in which it slides are pinned. That can leave one cell's modulus a fifth too high. The moduli are Voigt's averages, an upper bound. Neighbours are counted within 1.32 times the cation's usual distance to its three nearest anions, and their means are over the cations. The mean bond length averages each kind of bond's median. The formation energy is from the elements' crystals and molecules, whose runs had their own cutoff and k-meshes, with no correction. The electrons' responses are plain r²SCAN's. ε∞ is from our DFT code, by perturbation theory on a 3×3×3 mesh, with the cells as VASP had relaxed them. The ions' part of κ is VASP's, with Born charges from a finite field at one k-point. The spectrum is VASP's, of independent electrons on a 3×3×3 mesh, with the empty bands raised by HSE06's shift. Tauc's line is fitted where α is 30,000 to 200,000 per cm, and no gap is given where it ends well below the cells' lowest transitions. The index is at 633 nm, from our DFT code's ε∞, with that spectrum's dispersion.", "check_against_measurements": {"summary": "Against measurements on dense films and bulk glasses of oxides and oxynitrides, this method's mean error, and its root-mean-square error in a change, were: density 1% low and 5% (45 cases); Young's modulus 18% low and 21% (29 cases); index 1% high and 3% (34 cases); dielectric constant κ 3% low and 37% (76 cases); Tauc gap 13% low and 23% (31 cases, and 1 with no value). Over amorphous materials of all sorts, they were 1% high and 2% for 50 bond lengths, and 1% high and 13% for 53 coordination numbers. No formation energy or thermal conductivity was compared. Those cases had ε∞ from VASP's finite field at one k-point, so the index and κ with our DFT code's ε∞ haven't been compared with measurements.", "properties": {"density": {"bar": "met", "least_change_taken_as_resolved": "12%"}, "Young's modulus": {"bar": "missed, with an error in a change of 21% (23% among films), against a bar of 11% and 64% for predicting no change", "least_change_taken_as_resolved": "26%"}, "refractive index": {"bar": "missed, with an error in a change of 4.1% among films, against a bar of 3.5% and 19% for predicting no change", "least_change_taken_as_resolved": "7%"}, "dielectric constant κ": {"bar": "missed, with an error in a change of 37% (45% among films), against a bar of 15% and 90% for predicting no change", "least_change_taken_as_resolved": "57%"}, "mean bond length": {"bar": "missed, with an error in a change of 2.7% among films, against a bar of 2% and 22% for predicting no change", "least_change_taken_as_resolved": "4%"}, "mean coordination number": {"bar": "missed, with an error in a change of 13% (15% among films), against a bar of 10% and 69% for predicting no change", "least_change_taken_as_resolved": "17%"}}}, "atoms_in_the_cell": {"Al": 8, "Ga": 3, "In": 17, "O": 62, "Sn": 10}, "density_g_per_cm3": 5.987, "youngs_modulus_gpa": 112.099, "mean_coordination": 5.421, "mean_bond_length_angstrom": 2.045, "formation_energy_ev_per_atom": -2.07, "static_dielectric_constant": 14.124, "refractive_index": 2.045, "bulk_modulus_gpa": 110.23, "shear_modulus_gpa": 42.126, "electronic_dielectric_constant": 4.002, "hse06_gap_between_levels_at_gamma_ev": 2.648, "failures": [], "structure_from_the_learned_potential": {"cubic_cell_side_angstrom": 10.819, "positions_angstrom": {"Al": [[6.077, 0.118, 1.592], [8.321, 8.845, 4.28], [8.293, 6.345, 2.995], [2.917, 2.298, 8.293], [9.622, 3.998, 1.127], [0.127, 3.695, 9.22], [5.711, 6.513, 3.935], [8.601, 7.471, 10.807]], "Ga": [[9.941, 6.34, 8.224], [0.008, 9.529, 10.675], [7.173, 6.041, 6.908]], "In": [[9.477, 0.864, 2.251], [2.494, 6.887, 3.987], [6.24, 2.937, 3.522], [6.419, 5.135, 0.996], [10.35, 0.0, 5.334], [4.29, 7.174, 6.549], [6.977, 0.279, 6.637], [1.738, 4.659, 6.716], [3.565, 4.279, 2.213], [4.022, 5.274, 9.593], [3.993, 7.994, 1.112], [1.619, 9.893, 2.894], [5.944, 8.286, 9.4], [5.009, 3.714, 6.209], [1.396, 1.724, 0.829], [8.559, 3.064, 6.421], [10.799, 0.819, 8.404]], "O": [[8.097, 3.709, 0.385], [7.779, 0.519, 1.113], [2.027, 7.484, 10.521], [5.829, 5.722, 5.582], [0.83, 0.805, 3.873], [6.973, 4.239, 7.401], [7.323, 1.661, 8.782], [3.741, 3.854, 7.896], [2.805, 0.014, 1.23], [3.18, 1.914, 6.251], [10.412, 2.692, 2.032], [2.382, 2.609, 2.416], [7.071, 9.962, 4.849], [5.009, 10.521, 6.098], [8.552, 6.484, 9.359], [3.209, 10.713, 4.274], [4.231, 3.337, 4.248], [9.153, 1.035, 6.762], [10.311, 7.816, 0.378], [9.328, 3.644, 8.377], [2.208, 7.983, 2.183], [9.209, 3.27, 4.539], [0.427, 5.718, 5.286], [2.893, 2.081, 10.141], [5.855, 4.385, 9.903], [5.588, 0.342, 10.744], [3.131, 6.509, 8.219], [9.323, 10.191, 3.562], [3.027, 8.801, 7.06], [7.899, 6.569, 1.273], [0.278, 7.743, 7.655], [5.208, 6.74, 10.804], [5.966, 7.08, 7.781], [9.273, 9.057, 5.873], [3.604, 0.628, 8.307], [9.466, 7.421, 3.83], [0.582, 5.227, 8.38], [6.808, 9.914, 8.323], [10.769, 2.129, 10.139], [5.404, 3.46, 1.678], [1.216, 2.79, 8.014], [5.27, 9.414, 2.154], [1.445, 5.376, 2.71], [7.091, 7.596, 3.701], [2.757, 4.988, 0.392], [6.615, 2.336, 5.615], [4.562, 7.981, 4.594], [6.887, 5.121, 3.251], [4.01, 9.001, 9.913], [9.559, 10.401, 9.591], [9.582, 5.129, 2.492], [5.804, 0.911, 3.117], [0.224, 10.642, 1.306], [1.376, 9.966, 9.476], [4.351, 6.21, 2.749], [1.05, 0.047, 6.772], [3.14, 5.698, 5.576], [1.234, 8.498, 4.662], [1.302, 3.358, 5.015], [8.951, 6.278, 6.604], [10.78, 4.725, 0.018], [7.51, 8.86, 10.658]], "Sn": [[10.794, 4.272, 3.857], [7.602, 0.01, 9.922], [10.504, 7.537, 5.588], [2.042, 8.169, 8.671], [7.515, 3.554, 9.292], [5.192, 9.936, 4.161], [3.647, 0.15, 10.251], [3.072, 10.696, 6.499], [1.111, 6.207, 0.847], [2.563, 1.973, 4.294]]}}, "structure_relaxed_by_dft": {"cubic_cell_side_angstrom": 10.811, "positions_angstrom": {"Al": [[6.065, 0.13, 1.59], [8.319, 8.839, 4.274], [8.291, 6.342, 2.994], [2.907, 2.288, 8.269], [9.616, 4.0, 1.13], [0.13, 3.69, 9.218], [5.71, 6.504, 3.927], [8.592, 7.466, 10.805]], "Ga": [[9.937, 6.318, 8.231], [0.001, 9.529, 10.665], [7.172, 6.046, 6.884]], "In": [[9.464, 0.873, 2.262], [2.488, 6.893, 3.979], [6.248, 2.932, 3.525], [6.396, 5.14, 1.003], [10.348, 10.803, 5.334], [4.292, 7.178, 6.54], [6.976, 0.27, 6.629], [1.747, 4.657, 6.708], [3.562, 4.271, 2.227], [4.007, 5.255, 9.59], [3.999, 7.994, 1.107], [1.608, 9.886, 2.885], [5.948, 8.283, 9.391], [5.016, 3.703, 6.215], [1.396, 1.726, 0.83], [8.55, 3.06, 6.423], [10.785, 0.83, 8.393]], "O": [[8.084, 3.728, 0.396], [7.765, 0.54, 1.119], [2.036, 7.458, 10.508], [5.81, 5.712, 5.574], [0.828, 0.81, 3.876], [6.961, 4.246, 7.399], [7.324, 1.677, 8.79], [3.728, 3.848, 7.884], [2.803, 0.006, 1.23], [3.176, 1.906, 6.249], [10.408, 2.702, 2.044], [2.387, 2.597, 2.412], [7.072, 9.962, 4.836], [5.008, 10.483, 6.1], [8.534, 6.47, 9.362], [3.208, 10.706, 4.257], [4.234, 3.333, 4.254], [9.154, 1.038, 6.76], [10.307, 7.805, 0.38], [9.324, 3.668, 8.377], [2.205, 7.977, 2.175], [9.185, 3.268, 4.531], [0.423, 5.705, 5.286], [2.876, 2.076, 10.121], [5.834, 4.367, 9.898], [5.573, 0.336, 10.733], [3.153, 6.508, 8.214], [9.324, 10.176, 3.553], [3.006, 8.784, 7.037], [7.886, 6.571, 1.278], [0.283, 7.729, 7.657], [5.207, 6.74, 10.78], [5.991, 7.134, 7.735], [9.258, 9.047, 5.878], [3.604, 0.623, 8.293], [9.464, 7.414, 3.831], [0.612, 5.218, 8.389], [6.798, 9.919, 8.323], [10.754, 2.134, 10.143], [5.4, 3.451, 1.686], [1.201, 2.772, 8.003], [5.275, 9.407, 2.143], [1.452, 5.369, 2.716], [7.086, 7.594, 3.711], [2.751, 4.968, 0.401], [6.613, 2.319, 5.624], [4.547, 7.971, 4.57], [6.895, 5.113, 3.268], [4.002, 8.988, 9.884], [9.547, 10.404, 9.577], [9.586, 5.137, 2.49], [5.786, 0.915, 3.12], [0.213, 10.645, 1.309], [1.387, 9.964, 9.478], [4.375, 6.202, 2.722], [1.05, 0.034, 6.774], [3.131, 5.708, 5.563], [1.221, 8.503, 4.654], [1.301, 3.347, 5.015], [8.961, 6.255, 6.597], [10.773, 4.724, 0.016], [7.516, 8.864, 10.659]], "Sn": [[10.784, 4.263, 3.855], [7.592, 0.022, 9.92], [10.496, 7.528, 5.595], [2.047, 8.161, 8.665], [7.51, 3.572, 9.293], [5.19, 9.926, 4.153], [3.63, 0.142, 10.235], [3.071, 10.677, 6.489], [1.114, 6.195, 0.849], [2.566, 1.966, 4.291]]}}, "run_times": ["r²SCAN response to a field in our DFT code, 4 runs (98 to 103 atoms): 27 to 35 s each on one H100."]}